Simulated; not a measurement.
{"formula": "Mn3Ge", "space_group": "P6_3/mmc", "property": "orbital make-up of the electronic states", "method": {"name": "r²SCAN, with Löwdin's projections of the states", "program": "our DFT code", "known_error": "In our tests on 61 crystals, our DFT code and VASP agreed within 0.05 eV on a centre and 1 point on a share nine times in ten, but another choice of orbitals often changes a share by 10 to 60% of itself, and typically moves a centre by 0.1 eV, or by 0.3 for an early metal's d and 0.7 for a metal's p."}, "notes": ["Our DFT code projects the states on free atoms' orbitals, made orthogonal by Löwdin's method, and our own script averages over energy, so counts and shares are approximate.", "A shell's centre is the mean energy of the middle 80% of its filled states, over all its element's atoms, and its marks are the means around their 10% and 90% points. Its count includes its share of the bonds, so a formally empty shell has one too.", "Energies are from the Fermi level, and states are counted down to −12 eV, or −17 for Ge 4s and Ge 4p. A shell may have gaps between its marks, so its centre is a mean and needn't be a level. Weight in a distant band can pull a mark far out, and the centre too.", "Densities of states are of both spins, and are converged to about 5%, except beside narrow peaks and in dips. Those at the Fermi level are averaged over about 0.1 eV, so beside a steep edge they take in its tail.", "The rest of the states lies in shells that aren't named, such as most elements' outer s, or in no orbital, as between the atoms. Most metals' empty p shells aren't projected on, so their neighbours' counts and shares take in part of that weight.", "The remaining notes are on the crystal's structure and ground state.", "A real form can lie above another if it is made at high pressure or temperature. DFT can also misrank two forms, as r²SCAN puts rutile above anatase, and hcp Co above bcc.", "r²SCAN can give a metal moments that are too large, or that the real one lacks, and can choose the wrong order.", "r²SCAN's large moments on Mn made several metals' volumes over 5% too large in our tests."], "caution": "The crystal's structure or ground state is in some doubt; see the notes after the results.", "structure": {"cell": {"a": 5.35, "c": 4.41}, "sites": [["Mn", "6h", 0.8339, 0.6678, 0.25], ["Ge", "2c", "1/3", "2/3", 0.25]], "relaxed_in": "r²SCAN", "starting_structure": "a calculated one from the Materials Project"}, "values": {"filled_shells": {"Mn 3d": {"electrons_per_atom": 5.7, "centre_eV": -2.99, "lower_mark_eV": -4.7, "upper_mark_eV": -0.8}, "Ge 4s": {"electrons_per_atom": 1.5, "centre_eV": -9.7, "lower_mark_eV": -11.2, "upper_mark_eV": -3.8}, "Ge 4p": {"electrons_per_atom": 3.5, "centre_eV": -4.14, "lower_mark_eV": -6.5, "upper_mark_eV": -1.3}}, "states_at_the_fermi_level_per_eV_per_atom": 0.59, "mean_states_per_eV_per_atom_in_ranges_from_the_fermi_level": {"−1.5 to 0 eV": 0.62, "−0.3 to 0 eV": 0.63, "0 to 0.3 eV": 0.58, "0 to 1.5 eV": 0.92}, "shares_at_the_fermi_level_percent": {"Mn 3d": 81, "Ge 4p": 9, "Ge 4s": 1, "the rest": 10}, "states_at_the_fermi_level_per_eV_per_atom_of_its_element": {"Mn 3d": 0.63, "Ge 4s": 0.021, "Ge 4p": 0.2}}, "ground_state": {"method": "r²SCAN", "program": "our DFT code", "energy_above_hull_meV_per_atom": 31, "magnetic_order": "ferrimagnetic"}, "notes_on_the_results": {"notes": ["Within 1.5 eV of the Fermi level the density of states, per eV and atom and averaged over about 0.1 eV, is highest (1.36) at +1.45 eV. Within 1.5 eV of the Fermi level it is lowest (0.41) at −1.20 eV.", "The remaining notes are on the crystal's structure and ground state.", "Another structure of this formula, one from the Materials Project in space group Pm-3m, lies 15 meV per atom below the crystal.", "A non-collinear magnetic order, of which none was calculated, is likely to be lower.", "In its magnetic order, a distortion strains the crystal by up to 0.6% and shifts atoms by up to 0.06 Å, which is averaged out in the structure that is given."]}, "run_times": {"this_property": ["Our DFT code, r²SCAN single point with density of states (8 atoms, 8×8×8 k-mesh, 2,940-point k-mesh for the density of states, spin-polarised): 49 s on 16 vCPUs (AMD EPYC)."]}}